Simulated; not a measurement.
{"formula": "Mg2Ge", "space_group": "Fm-3m", "property": "relaxed structure and ground state", "method": {"name": "optB88-vdW", "program": "VASP 6.6.1", "in_general": "The crystal is relaxed with density functional theory in VASP, a plane-wave PAW code, using optB88-vdW, a nonlocal van der Waals functional, with spin. DFT starts from a learned potential's guess (PET-MAD or PET-OMat) where that lies near the starting structure, and from the starting structure too where the guess goes far. A few collinear magnetic orders are tried wherever a moment survives, and the relaxation keeps the starting symmetry unless such an order lowers it. All this is at 0 K, for perfectly ordered crystals, without zero-point energy, spin–orbit coupling or a Hubbard U. VASP gives the energies, forces and stresses, and our own optimiser moves the atoms and the cell, with the stress corrected for the finite cutoff."}, "structure": {"cell": {"a": 6.388}, "sites": [["Mg", "8c", 0.25, 0.25, 0.25], ["Ge", "4a", 0, 0, 0]], "relaxed_in": "optB88-vdW", "starting_structure": "a measured one from the Crystallography Open Database", "before_relaxation": {"space_group": "Fm-3m", "cell": {"a": 6.378}, "sites": [["Mg", "8c", 0.25, 0.25, 0.25], ["Ge", "4a", 0, 0, 0]]}}, "values": {"volume_Å3_per_atom": 21.72, "density_g_per_cm3": 3.09, "formation_energy_eV_per_atom": -0.343, "band_gap_eV": 0.31, "least_direct_gap_eV": 1.07, "magnetic_order": "none"}, "measured": ["Measured at an unlisted temperature: a = 6.378 Å (Wyckoff, Crystal Structures, volume 1, 1963; COD 9009014). That cell is probably in the old kX units, and so may be 0.2% too short. The relaxed volume is 0.5% larger."], "notes_on_the_results": {"notes": ["Relaxed Mg₂Ge: space group Fm-3m, 3 atoms in the primitive cell, 21.72 Å³ per atom, 3.09 g/cm³", "Neighbours: Mg has 4 Ge at 2.77 Å and 6 Mg at 3.19 Å. Ge has 8 Mg at 2.77 Å [cube].", "Formation energy: −0.343 eV per atom, from hcp Mg (space group P6_3/mmc) and Ge (space group Fd-3m).", "Magnetism: no moments survive from a start with parallel spins.", "Band gap (optB88-vdW): 0.31 eV, indirect, from Γ to X. The least direct gap is 1.07 eV, at Γ."]}, "run_times": {"this_calculation": ["The learned potential PET-MAD, first guess at the structure, which DFT may not use (3 atoms): 15 s on 4 vCPUs (AMD EPYC).", "VASP, optB88-vdW single point, 2 runs (3 atoms): 12 s (4×4×4 k-mesh, spin-polarised, light settings) and 13 s (7×7×7 k-mesh) on 16 vCPUs (AMD EPYC).", "The learned potential PET-OMat, finite-difference Hessian to precondition DFT's relaxation (3 atoms): 12 s on 4 vCPUs (AMD EPYC).", "VASP, optB88-vdW relaxation (3 atoms, 5×5×5 k-mesh, 2 steps): 20 s on 16 vCPUs (AMD EPYC).", "VASP, optB88-vdW single point with band energies (3 atoms, 7×7×7 k-mesh, bands at 118 k-points): 28 s on 16 vCPUs (AMD EPYC).", "Together these used 21 vCPU-minutes."]}}